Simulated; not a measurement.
{"formula": "Cs2ScGaTe4", "space_group": "Fddd", "property": "orbital make-up of the electronic states", "method": {"name": "r²SCAN+rVV10, with Löwdin's projections of the states", "program": "our DFT code", "known_error": "In our tests on 61 crystals, our DFT code and VASP agreed within 0.05 eV on a centre and 1 point on a share nine times in ten, but another choice of orbitals often changes a share by 10 to 60% of itself, and typically moves a centre by 0.1 eV, or by 0.3 for an early metal's d and 0.7 for a metal's p."}, "notes": ["Our DFT code projects the states on free atoms' orbitals, made orthogonal by Löwdin's method, and our own script averages over energy, so counts and shares are approximate.", "A shell's centre is the mean energy of the middle 80% of its filled states, over all its element's atoms, and its marks are the means around their 10% and 90% points. Its count includes its share of the bonds, so a formally empty shell has one too.", "Energies are from the valence-band top, and states are counted down to −17 eV. A shell may have gaps between its marks, so its centre is a mean and needn't be a level. Weight in a distant band can pull a mark far out, and the centre too.", "The shares of the highest filled and the lowest empty state are means over any states that are degenerate with them. Those within 0.3 eV can differ, since a flatter band nearby can outweigh that state.", "The rest of the states lies in shells that aren't named, such as most elements' outer s, or in no orbital, as between the atoms. Most metals' empty p shells aren't projected on, so their neighbours' counts and shares take in part of that weight.", "The empty d shell of Cs isn't projected on, so the other atoms' shares take in part of that weight.", "The d shell of Sc is wide enough to take in part of the neighbours' states, so its weight in the filled states can be too high.", "These states are calculated without spin–orbit coupling, which would split Cs 5p and Te 5p.", "The remaining notes are on the crystal's structure and ground state.", "The gap in r²SCAN+rVV10 is typically 20 to 30% too narrow, by our tests."], "values": {"filled_shells": {"Cs 5p": {"electrons_per_atom": 6.0, "centre_eV": -8.52, "lower_mark_eV": -8.6, "upper_mark_eV": -8.4}, "Sc 3d": {"electrons_per_atom": 1.7, "centre_eV": -1.5, "lower_mark_eV": null, "upper_mark_eV": -0.7}, "Ga 4s": {"electrons_per_atom": 1.1, "centre_eV": -6.87, "lower_mark_eV": -11.1, "upper_mark_eV": -5.4}, "Ga 4p": {"electrons_per_atom": 2.0, "centre_eV": null, "lower_mark_eV": null, "upper_mark_eV": -2.0}, "Te 5s": {"electrons_per_atom": 1.8, "centre_eV": -10.26, "lower_mark_eV": -11.1, "upper_mark_eV": -7.3}, "Te 5p": {"electrons_per_atom": 4.7, "centre_eV": -1.55, "lower_mark_eV": -3.3, "upper_mark_eV": -0.5}}, "shares_within_0.3_eV_of_the_valence_band_top_percent": {"Te 5p": 95, "Sc 3d": 2, "the rest": 2}, "shares_within_0.3_eV_of_the_conduction_band_bottom_percent": {"Sc 3d": 27, "Te 5p": 26, "Ga 4s": 24, "Ga 4p": 3, "Te 5s": 2, "the rest": 18}, "shares_of_the_highest_filled_state_percent": {"Te 5p": 97, "Sc 3d": 1, "the rest": 2}, "shares_of_the_lowest_empty_state_percent": {"Te 5p": 43, "Ga 4s": 32, "Sc 3d": 6, "Te 5s": 2, "the rest": 17}}, "structure": {"origin_choice": 2, "cell": {"a": 6.525, "b": 15.058, "c": 27.286}, "sites": [["Cs", "16g", 0.125, 0.125, 0.3046], ["Sc", "8a", 0.125, 0.125, 0.125], ["Ga", "8b", 0.125, 0.125, 0.625], ["Te", "32h", 0.1101, 0.2735, 0.8196]], "relaxed_in": "r²SCAN+rVV10", "starting_structure": "a calculated one from the Alexandria database"}, "ground_state": {"method": "r²SCAN+rVV10", "program": "our DFT code", "energy_above_hull_meV_per_atom": 66, "magnetic_order": "none"}, "notes_on_the_results": {"notes": ["Part of Ga 4p lies far down, among the s bands, which pull its lower mark down to −10.3 eV, and can pull its centre too, which comes out at −4.53 eV, so neither is given as a value.", "Part of Sc 3d lies far down, among the s bands, which pull its lower mark down to −6.3 eV, so that isn't given as a value.", "The highest energy at which Cs 5p holds most of the states is −8.36 eV, and the next band begins 2.70 eV above that."]}, "run_times": {"this_property": ["Our DFT code, r²SCAN+rVV10 single point with density of states (16 atoms, 5×5×5 k-mesh, 10×10×10 k-mesh for the density of states): 3.4 min on 16 vCPUs (Intel Xeon)."]}}